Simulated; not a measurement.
{"formula": "ZrRh3", "space_group": "Pm-3m", "property": "sound speeds, the Debye temperature, and rough estimates of the thermal conductivity", "method": {"name": "Christoffel's equation for sound, starting from the crystal as relaxed in LDA", "program": "dft", "run_in": "LDA", "by_quantity": ["Debye temperature, longitudinal speed of sound, transverse speed of sound: LDA, from the elastic constants"], "in_general": "The elastic constants, from strained cells in the ground state's own method, give the speeds and the Debye temperature. Cahill's model gives the conductivity of a glass, and Slack's formula a rough one for the crystal, with no scattering calculated and the anharmonicity guessed from Poisson's ratio. In our test on 51 measured crystals, with r²SCAN's elastic constants, Slack's was typically off by a factor of 2.6, either way. The ground state's own program gives the stresses. Our own scripts fit the elastic constants to them, and apply the published formulas."}, "values": {"longitudinal_sound_speed_of_a_polycrystal_in_km/s": 6.15, "shear_sound_speed_of_a_polycrystal_in_km/s": 3.4, "Debye_mean_of_the_sound_speeds_in_km/s": 3.77, "highest_sound_speed_in_any_direction_in_km/s": 6.49, "lowest_sound_speed_in_any_direction_in_km/s": 2.84, "acoustic_impedance_of_a_polycrystal_in_MRayl": 70.2, "Debye_temperature_from_the_elastic_constants_in_K": 459, "least_lattice_thermal_conductivity_at_300_K_by_Cahill's_model_in_W/(m_K)": 1.04, "lattice_thermal_conductivity_at_300_K_by_Slack's_formula_in_W/(m_K)": null}, "structure": {"cell": {"a": 3.876}, "sites": [["Zr", "1a", 0, 0, 0], ["Rh", "3c", 0, 0.5, 0.5]], "relaxed_in": "LDA", "starting_structure": "a measured one from the Crystallography Open Database"}, "notes_on_the_results": {"notes": ["Sound, from the elastic constants by the DFT code's LDA: in a polycrystal 6.15 km/s lengthwise and 3.40 in shear, from a bulk modulus of 256 GPa, a shear modulus of 132 GPa and a density of 11.40 g/cm³. Its acoustic impedance is 70.2 MRayl.", "The three waves' speeds in km/s are 5.76, 3.84 and 3.84 along a. Over all directions they range from 2.84 to 6.49.", "Debye temperature: 459 K, from a mean speed of 3.77 km/s, which is over the single crystal's directions and weights the slowest waves most.", "Cahill's model gives 1.04 W/(m K) at 300 K for the conductivity that its lattice would have as a glass, which is roughly the least that it could have.", "In LDA it is a metal, whose electrons carry and scatter heat, so Slack's estimate is left out."]}, "run_times": {"this_calculation": ["LDA relaxation in a fixed cell for the elastic constants, 2 runs (4 atoms, 19×19×19 k-mesh, 1 step): 7 to 10 s each on 16 vCPUs."]}}